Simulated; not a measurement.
{"formula": "NaHg2F5", "space_group": "Cmcm", "property": "electric field gradients and quadrupole couplings", "method": {"name": "r²SCAN", "program": "dft", "known_error": "These runs use's own PAW data, which differ from the ground state's."}, "notes": ["The gradients are for atoms at rest. Vzz is the tensor's principal value of largest size. A coupling is the size of eQVzz/h, for the isotope's tabulated quadrupole moment Q (Stone, IAEA, INDC(NDS)-0833, 2021). A site's number counts its element's sites in the structure's order.", "Spin–orbit coupling is left out, which can move the gradients at and beside Hg. In our tests it moved some heavy elements' by next to nothing, and Bi's in Bi₂Se₃ by over half.", "We haven't compared a gradient at Hg with measurement, so the known error doesn't cover it.", "The remaining notes are on the crystal's structure and ground state.", "The gap of a halide in r²SCAN is typically 25 to 35% too narrow, by our tests.", "With spin–orbit coupling a gap in r²SCAN is usually too narrow, so it needn't be nearer the real one than the gap without."], "caution": "Some of these results are doubtful; see the notes after them.", "structure": {"cell": {"a": 4.365, "b": 11.677, "c": 11.179}, "sites": [["Na", "4c", 0, 0.1891, 0.25], ["Hg", "8f", 0, 0.1367, 0.5685], ["F", "4c", 0, 0.7729, 0.25], ["F", "8f", 0, 0.051, 0.113], ["F", "8f", 0, 0.2954, 0.0736]], "relaxed_in": "r²SCAN", "starting_structure": "a calculated one from the Alexandria database"}, "values": {"sites": {"Na": {"Vzz_1e21_V_per_m2": 0.94, "asymmetry": 0.36, "isotope": "23Na", "quadrupole_coupling_size_MHz": 2.37, "highest_NQR_line_MHz": 1.21}, "Hg": {"Vzz_1e21_V_per_m2": -9.7, "asymmetry": 0.58, "Vzz_axis": "at 55° to its shortest bond (to F)", "isotope": "201Hg", "quadrupole_coupling_size_MHz": 90.8, "highest_NQR_line_MHz": 47.9}, "F1": {"Vzz_1e21_V_per_m2": 8.6, "asymmetry": 0.53}, "F2": {"Vzz_1e21_V_per_m2": -7.67, "asymmetry": 0.7}, "F3": {"Vzz_1e21_V_per_m2": 6.52, "asymmetry": 0.91}}}, "ground_state": {"method": "r²SCAN", "program": "dft", "energy_above_hull_meV_per_atom": 48, "magnetic_order": "none"}, "notes_on_the_results": {"notes": ["Where the asymmetry is near 1, Vzz's sign and axis say little."]}, "run_times": {"this_property": ["r²SCAN single point with electric field gradients (16 atoms, 180 k-points): 37 s on 4 vCPUs (Intel Xeon)."]}}